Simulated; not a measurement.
{"property": "adsorption energy", "adsorbate": "Sn(NMe2)4", "adsorbate_name": "tetrakis(dimethylamido)tin", "adsorbate_formula": "C8H24N4Sn", "surface": "bare RuAl(110)", "series": ["Adsorption of the compounds M(NMe2)4 on bare RuAl(110), changing the central atom M", "Adsorption of Sn(NMe2)4 on bare silicides and aluminides, changing the compound"], "definition": "The energy of the slab with one adsorbate, less those of the relaxed clean slab and the free adsorbate, so that a negative one means binding. It has no zero-point, thermal or spin–orbit term.", "method": "Plane-wave PAW DFT, with a dipole correction and Gaussian smearing of 0.2 eV, extrapolated to none. r²SCAN+rVV10 relaxed the slabs at a cutoff of 570 eV with a shifted 2×2 mesh, and their energies are single points with a Γ-centred 3×3 mesh. rev-vdW-DF2 and vdW-DF2 each relaxed the lowest structure and its references again, with no search of its own (so a looser form may be lower in it) and with the slab scaled to its own lattice, at 510 eV (570 for vdW-DF2). The free adsorbate is in a box, at Γ with 0.01 eV of smearing, relaxed from a conformer that the learned potential OrbMol chose. The DFT code's cutoffs are the middle of a smooth edge, and its single points have its search for lower electronic states. The slab's runs have no spin, though r²SCAN+rVV10 would lower the clean one's free energy at this smearing by 0.04 eV by making it magnetic, which is probably an artefact.", "slab": "The slab was cut from the bulk crystal, with 4 atomic layers. The lowest 2 are held at the bulk's places. Its cell has 32 Ru and 32 Al, and one adsorbate on one side, which is 1.00 per nm².", "search": "The learned potential PET-MAD with D3 and another learned potential proposed poses from 240 starts and 48 further moves. DFT took a few steps in 13 trials, and went on to relax 5. The search was for the whole molecule, and didn't look for its reactions, whose products may lie much lower. Starts were put in contact, so a barrier may lie between the gas and a structure here.", "known_errors": "Against 16 measured energies of NH₃ and small organic molecules on Cu, Ag, Au and Pt, r²SCAN+rVV10 failed our check. It missed them by 0.22 eV on average (31% of their mean), always binding too strongly, and changes between like cases by 0.22 eV (42%). The other methods' errors in the energies were 11% in rev-vdW-DF2, 34% in vdW-DF2 and 55% in RPBE (4 cases). None of those adsorbates had Sn. Against the RPA on its own structures, on Cu, Ru, Mo and TiN, r²SCAN+rVV10 bound molecules more strongly by 0.42 eV on average (44%, in 38 cases), and atoms and radicals by 0.45 eV (12%, in 17). rev-vdW-DF2 did so by 21% and 13%. In 70 random cases, two searches that were at least as thorough as this one differed by over 0.05 eV in five (by up to 1.2 eV, or about 50%), and in a sixth only one of them found a minimum with the molecule whole. So a lower structure is missed in a few per cent or more. In 25 cases, 1.3 to 2 times the area moved the energy by 0.02 eV on average (1%), and 0.19 at most. On ten metallic faces two more held layers moved CO's and O's energies by 0.06 eV on average (2%), and by 0.13 at most.", "doubts": ["Some of these results are doubtful; see the notes after them."], "adsorption_energy_eV": {"r²SCAN+rVV10": -3.42, "rev-vdW-DF2": -2.98, "vdW-DF2": null}, "why_null": {"vdW-DF2": "It didn't keep this form in that functional. It is split into C6H18N3Sn (bonded to the surface's Ru) and C2H6N (bonded to the surface's Ru). Within the adsorbate 1 Sn–N bond opened."}, "agreement": "The 2 functionals agree on the sign. They span 0.44 eV, or 13% of r²SCAN+rVV10's value.", "lower_product_from_another_start": {"about": "So in r²SCAN+rVV10 the whole adsorbate is at best metastable. The barrier to this wasn't calculated and may be high, and other products may lie lower.", "binding": "It is split into C6H18N3Sn (bonded to the surface's Al and Ru) and C2H6N (bonded to the surface's Al and Ru). Within the adsorbate 1 Sn–N bond opened.", "energy_from_the_same_zero_eV": {"r²SCAN+rVV10": -4.27, "rev-vdW-DF2": -3.95, "vdW-DF2": -2.94}}, "in_r²SCAN+rVV10": {"geometry": {"about": "A bond here is a distance within 0.4 Å of the sum of two covalent radii, or 0.3 Å with H.", "binding": "2 of its N are each bonded to 1 Ru of the surface; its Sn is bonded to 2 Al and 2 Ru of the surface; 2 of its H are each bonded to 1 Ru of the surface; 2 of its C are each bonded to 1 Ru of the surface.", "bonds_to_the_surface": {"adsorbate N (which had bonds to 2 C and 1 Sn) to surface Ru": {"ang": [2.14, 2.14], "bond_index_ICOBI": [0.44, 0.44]}, "adsorbate Sn (which had bonds to 4 N) to surface Ru": {"ang": [2.92, 2.94], "bond_index_ICOBI": [0.19, 0.18]}, "adsorbate H (which had bonds to 1 C) to surface Ru": {"ang": [1.92, 1.92], "bond_index_ICOBI": [0.09, 0.09]}, "adsorbate C (which had bonds to 3 H and 1 N) to surface Ru": {"ang": [2.51, 2.51], "bond_index_ICOBI": [0.11, 0.11]}, "adsorbate Sn (which had bonds to 4 N) to surface Al": {"ang": [2.89, 2.89], "bond_index_ICOBI": [0.31, 0.31]}}, "height_of_its_lowest_N_over_the_outermost_Al_and_Ru_ang": 2.26, "its_most_changed_bonds_free_and_adsorbed_ang": {"Sn–N": [[2.033, 2.428], [2.033, 2.423], [2.033, 2.059], [2.033, 2.058]], "C–H": [[1.098, 1.164], [1.102, 1.164], [1.091, 1.107], [1.091, 1.101]], "C–N": [[1.451, 1.436], [1.45, 1.435], [1.451, 1.44], [1.451, 1.44]]}, "largest_move_in_the_slab_but_for_H_ang": {"Ru": 0.27}, "shortest_distance_to_its_periodic_images_ang": 2.4}, "parts_of_the_energy_eV": {"straining_the_slab": 0.68, "straining_the_adsorbate": 3.08, "between_its_periodic_images_without_the_slab": -0.12, "joining_the_two_in_those_shapes": -7.06}, "rVV10's_term_within_the_whole_eV": -1.27, "bader_charges_e": {"net_on_the_adsorbate's_atoms": -0.63, "at_its_closest_bonds_before_and_after": {"adsorbate N (which had bonds to 2 C and 1 Sn)": [-1.24, -1.13], "adsorbate H (which had bonds to 1 C)": [-0.02, -0.06], "adsorbate C (which had bonds to 3 H and 1 N)": [0.4, 0.31], "surface Ru": [-1.84, -1.3]}}, "dipole_of_the_free_adsorbate_debye": 0.0, "work_function_clean_and_covered_eV": [4.82, 3.7], "d_band_centre_of_the_clean_site_from_the_fermi_level_eV": {"Ru": -0.92}, "structure": {"about": "In Å, from the slab's nearest atom, with z along the outward normal.", "cell_ang": [[11.907, 0.0, 0.0], [-5.954, 8.42, 0.0], [0.0, 0.0, 30.0]], "adsorbate": ["Sn -2.98 2.12 2.25", "C -5.19 4.41 2.38", "N -3.76 4.42 2.21", "C -3.14 5.43 3.05", "H -5.75 5.15 1.68", "H -5.51 4.79 3.35", "H -5.62 3.40 2.28", "H -2.06 5.40 2.94", "H -3.39 5.27 4.10", "H -3.47 6.45 2.76", "C -2.85 -1.19 3.04", "N -2.21 -0.18 2.21", "C -0.79 -0.17 2.38", "H -3.93 -1.15 2.93", "H -2.60 -1.02 4.10", "H -2.52 -2.20 2.76", "H -0.23 -0.91 1.68", "H -0.35 0.83 2.28", "H -0.48 -0.56 3.36", "C -4.66 2.35 4.78", "N -4.46 1.57 3.58", "C -5.63 0.83 3.22", "H -4.77 1.69 5.66", "H -3.81 3.02 4.96", "H -5.58 2.97 4.74", "H -6.53 1.46 3.13", "H -5.86 0.05 3.97", "H -5.49 0.31 2.25", "C -0.34 3.42 3.22", "N -1.51 2.67 3.58", "C -1.30 1.89 4.78", "H -0.48 3.94 2.25", "H 0.57 2.79 3.12", "H -0.11 4.20 3.97", "H -2.14 1.22 4.95", "H -1.20 2.54 5.66", "H -0.38 1.28 4.73"], "nearest_atoms_of_the_slab": ["Ru 0.00 0.00 0.00", "Ru -5.97 4.23 0.00", "Ru -2.88 0.04 0.19", "Ru -3.09 4.18 0.19", "Ru 0.00 4.26 -0.04", "Ru -5.97 -0.03 -0.04", "Al -4.45 6.37 -0.16", "Al -1.52 -2.14 -0.16", "Al -1.45 2.18 -0.19", "Al -4.52 2.05 -0.19", "Al -4.44 -2.06 -0.05", "Al -1.53 6.29 -0.05", "Al -7.45 2.12 -0.09", "Al 1.48 2.11 -0.09", "Ru -2.96 8.45 -0.05", "Ru -3.01 -4.22 -0.05"]}}, "as_the_other_functionals_relaxed_it": {"rev-vdW-DF2": {"lattice_longer_by_percent": 0.5, "bond_from_its_N_to_Ru_ang": 2.13}}, "orbital_levels_from_the_vacuum_eV": {"about": "An empty level within 1.2 eV of the vacuum is left out.", "r²SCAN+rVV10": {"free_adsorbate": {"highest_filled": -4.72}}}, "notes_on_the_results": {"doubts": ["It counts as whole, but has 2 Sn–N bonds stretched by over 18%, and so has gone part of the way to a reaction."]}, "runs_below": "They are those on the slab with its adsorbate, and any that ran out of memory. The references' had like inputs, and are left out with their warnings. The first steps were stopped after six on purpose, which the DFT code can call a failure.", "run_times": ["run in the DFT code that needed more memory: 44 s on 8 vCPUs (AMD EPYC).", "relaxations with a learned potential, and not DFT (101 atoms): 64 s on one shared H100.", "search for poses with the learned potential PET-MAD-S 1.6.0 and D3 (101 atoms): 909 s on 16 vCPUs (Intel Xeon).", "r²SCAN+rVV10 first steps from several poses in the DFT code, 4 runs (101 atoms): 348 to 1,431 s each on 8 vCPUs (AMD EPYC, Intel Xeon).", "r²SCAN+rVV10 relaxation, 5 runs (101 atoms): 118 to 817 s each on 8 vCPUs (AMD EPYC, Intel Xeon).", "r²SCAN+rVV10 single point, 2 runs (101 atoms): 532 to 814 s each on 8 vCPUs (AMD EPYC, Intel Xeon).", "rev-vdW-DF2 relaxation, 2 runs (101 atoms): 228 to 322 s each on 8 vCPUs (AMD EPYC).", "rev-vdW-DF2 single point, 2 runs (101 atoms): 66 to 79 s each on 8 vCPUs (AMD EPYC).", "vdW-DF2 relaxation, 2 runs (101 atoms): 403 to 521 s each on 8 vCPUs (AMD EPYC, Intel Xeon).", "vdW-DF2 single point, 2 runs (101 atoms): 111 to 125 s each on 8 vCPUs (AMD EPYC, Intel Xeon)."]}